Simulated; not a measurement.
{"formula": "V6F13", "space_group": "P-1", "property": "electric field gradients and quadrupole couplings", "method": {"name": "r²SCAN+U (U = 1 eV on V)", "program": "dft", "known_error": "In our tests on 74 crystals, none a known magnet or with a U, 83 quadrupole couplings lay typically 10% from the measured ones, but small ones can be far off, and in four salts with nearly degenerate d orbitals Fe's Mössbauer splittings were mostly 1.6 to 3 times too large."}, "notes": ["The gradients are for atoms at rest. Vzz is the tensor's principal value of largest size. A coupling is the size of eQVzz/h, for the isotope's tabulated quadrupole moment Q (Stone, IAEA, INDC(NDS)-0833, 2021). A site's number counts its element's sites in the structure's order.", "The gradients are those of the magnetic state, whose order, uneven filling of the orbitals or slight distortion can give a site a gradient or an asymmetry that the structure's symmetry forbids. Where it makes a site's atoms differ, the largest is given. An NQR line leaves out the hyperfine field of that order, which would split it.", "The remaining notes are on the crystal's structure and ground state.", "In our tests on five chlorides and bromides, the gap in r²SCAN with a U was up to 1.5 eV too narrow. We have tested no fluoride, whose gap may be several eV too narrow.", "r²SCAN+U can choose the wrong magnetic order, or give one to a crystal that really has none."], "caution": "Some of these results are doubtful; see the notes after them.", "values": {"sites": {"V1": {"Vzz_1e21_V_per_m2": 2.83, "asymmetry": 0.64, "Vzz_axis": "at 85° to its shortest bond (to F)", "isotope": "51V", "quadrupole_coupling_size_MHz": 3.56, "highest_NQR_line_MHz": 0.73}, "V2": {"Vzz_1e21_V_per_m2": 0.79, "asymmetry": 0.26, "Vzz_axis": "at 79° to its shortest bond (to F)", "isotope": "51V", "quadrupole_coupling_size_MHz": 0.992, "highest_NQR_line_MHz": 0.211}, "V3": {"Vzz_1e21_V_per_m2": -2.16, "asymmetry": 0.12, "Vzz_axis": "at 77° to its shortest bond (to F)", "isotope": "51V", "quadrupole_coupling_size_MHz": 2.72, "highest_NQR_line_MHz": 0.582}, "V4": {"Vzz_1e21_V_per_m2": 0.6, "asymmetry": 0.51, "Vzz_axis": "at 41° to its shortest bond (to F)", "isotope": "51V", "quadrupole_coupling_size_MHz": 0.758, "highest_NQR_line_MHz": 0.158}, "V5": {"Vzz_1e21_V_per_m2": -1.57, "asymmetry": 0.86, "Vzz_axis": "at 76° to its shortest bond (to F)", "isotope": "51V", "quadrupole_coupling_size_MHz": 1.97, "highest_NQR_line_MHz": 0.389}, "V6": {"Vzz_1e21_V_per_m2": 0.51, "asymmetry": 0.65, "Vzz_axis": "at 73° to its shortest bond (to F)", "isotope": "51V", "quadrupole_coupling_size_MHz": 0.643, "highest_NQR_line_MHz": 0.132}, "F1": {"Vzz_1e21_V_per_m2": -6.75, "asymmetry": 0.36}, "F2": {"Vzz_1e21_V_per_m2": -5.71, "asymmetry": 0.82}, "F3": {"Vzz_1e21_V_per_m2": -6.54, "asymmetry": 0.51}, "F4": {"Vzz_1e21_V_per_m2": 5.87, "asymmetry": 0.84}, "F5": {"Vzz_1e21_V_per_m2": -6.63, "asymmetry": 0.52}, "F6": {"Vzz_1e21_V_per_m2": -5.8, "asymmetry": 0.96}, "F7": {"Vzz_1e21_V_per_m2": 7.53, "asymmetry": 0.26}, "F8": {"Vzz_1e21_V_per_m2": -6.86, "asymmetry": 0.37}, "F9": {"Vzz_1e21_V_per_m2": -6.66, "asymmetry": 0.49}, "F10": {"Vzz_1e21_V_per_m2": 7.9, "asymmetry": 0.43}, "F11": {"Vzz_1e21_V_per_m2": -3.75, "asymmetry": 0.28}, "F12": {"Vzz_1e21_V_per_m2": -5.99, "asymmetry": 0.85}, "F13": {"Vzz_1e21_V_per_m2": -6.53, "asymmetry": 0.47}}}, "structure": {"cell": {"a": 7.879, "b": 7.978, "c": 10.214, "alpha": 71.18, "beta": 75.88, "gamma": 62.35}, "sites": [["V", "2i", 0.0403, 0.0824, 0.2517], ["V", "2i", 0.1377, 0.2781, 0.5028], ["V", "2i", 0.2193, 0.4297, 0.0183], ["V", "2i", 0.2492, 0.4886, 0.731], ["V", "2i", 0.315, 0.6434, 0.2488], ["V", "2i", 0.4227, 0.8448, 0.4964], ["F", "2i", 0.0276, 0.7233, 0.6259], ["F", "2i", 0.0524, 0.4198, 0.8913], ["F", "2i", 0.1124, 0.5569, 0.3882], ["F", "2i", 0.1044, 0.8787, 0.1543], ["F", "2i", 0.1665, -0.003, 0.6117], ["F", "2i", 0.1803, 0.6791, 0.8556], ["F", "2i", 0.23, 0.1807, 0.1353], ["F", "2i", 0.2596, 0.8426, 0.3643], ["F", "2i", 0.3159, 0.2865, 0.6198], ["F", "2i", 0.3526, 0.4797, 0.1262], ["F", "2i", 0.3987, 0.1276, 0.3966], ["F", "2i", 0.45, 0.306, 0.8726], ["F", "2i", 0.4706, 0.567, 0.6219]], "relaxed_in": "r²SCAN+U (U = 1 eV on V)", "starting_structure": "a calculated one from the Materials Project"}, "ground_state": {"method": "r²SCAN+U", "program": "dft", "energy_above_hull_meV_per_atom": 66, "magnetic_order": "ferrimagnetic", "kind_of_order_is_decided_in_this_method": false}, "notes_on_the_results": {"notes": ["By Löwdin's projections, V1's d orbitals hold 3.34 electrons, and dxy + dx²−y² − (dxz + dyz)/2 − dz² is −0.01, with z along the axis of Vzz; V3's d orbitals hold 3.29 electrons, and dxy + dx²−y² − (dxz + dyz)/2 − dz² is −0.27, with z along the axis of Vzz; V5's d orbitals hold 3.35 electrons, and dxy + dx²−y² − (dxz + dyz)/2 − dz² is −0.06, with z along the axis of Vzz. These counts move charge from anions to cations, so they compare only between sites with like neighbours, and to about 0.03 electron. A positive imbalance makes Vzz more positive, but uneven p orbitals, which aren't counted, often outweigh it.", "Where the asymmetry is near 1, Vzz's sign and axis say little.", "The remaining notes are on the crystal's structure and ground state.", "The magnetic order is undecided, since the lowest states are too close to rank with confidence.", "The electrons with a U may settle in several states, and this is the lowest that a search found in this cell."]}, "run_times": {"this_property": ["r²SCAN+U single point with electric field gradients (38 atoms, 80 k-points, spin-polarised): 1.9 min on 16 vCPUs (AMD EPYC).", "r²SCAN+U single point (38 atoms, 80 k-points, spin-polarised): 2.2 min on 16 vCPUs (AMD EPYC).", "Together these used 66 vCPU-minutes."]}}